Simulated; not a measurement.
{"film": "amorphous In–Ga oxide (In:Ga = 1:1)", "defect": "one H in an oxygen vacancy", "method": "Plane-wave PAW DFT in VASP 6.6.1, with the potentials In_d, Ga_d_GW, Zn, O and H, at 450 eV, in a periodic amorphous cell of about 72 metal atoms, made self-consistent at the one k-point (¼, ¼, ¼). Each run begins with a rough one in PBEsol, which in a charged cell gives a BRMIX warning, as it starts from neutral atoms. Every run is a single point at a structure that r²SCAN relaxed in our DFT code, in a cell that a learned potential had quenched. A defect's structure is a minimum from a search about one site. It needn't be the lowest there, nor its charge the stable one. The cell has one defect for about 100 O, and a uniform background cancels any charge. Its O are matched to the perfect film's by the least movement, which also names any vacant site, and a distance from the defect is from the nearest of that site and its H. r²SCAN and LAK are meta-GGAs, and HSE06 is a screened hybrid. A shift is a core electron's binding energy, as XPS sees it, less its element's mean in the perfect cell. An initial-state shift has no hole, and is that of the depth of r²SCAN's 1s level, for the metals too. A shift with the hole comes from the cost in total energy of taking an electron from one atom's O 1s, In 3d, Ga 2p or Zn 2p shell and out of the cell, while the valence electrons relax, without spin, and the atoms and the other core electrons are held. That cost less the 1s level's depth is set against its mean over eight O, or two atoms of that metal, drawn at random from the perfect cell, and the difference is added to the initial-state shift. A defect's cell is aligned with the perfect one on the levels of the half of the atoms that lie furthest from the defect. The atoms described are any hydroxyl's O, the nearest metal to any H on metal and, where electrons are trapped, the nearby metal or pair of metals whose spheres gain most s electrons in r²SCAN. Beside an H, those must also match the metals that hold the electrons in our DFT code. If that leaves no O or no metal, the most changed one is added, which is that within 4 Å whose 1s level the defect moves most, up or down. In, Ga and Zn count as bonded to O within 2.65, 2.35 and 2.5 Å, and to H within 2.45, 2.2 and 2.25, and H to O within 1.3.", "film's_making": "The film is modelled by 8 cubic, periodic and stoichiometric cells of 180 atoms, with no surface and no hydrogen of their own. A learned potential cooled each from a melt, at 10 K/ps from 1,900 to 700 K, at no pressure. r²SCAN relaxed the cells to zero pressure, though a cube keeps a shear stress of about 1 GPa, and aged them: it put a vacancy (neutral, and +2) or a proton at each O, or a hydride beside each metal atom, relaxed, undid that and relaxed again, and kept any form that was over 0.04 eV lower with no O–O or metal–metal bond. A wider search can still find lower ones. A sputtered or ALD film isn't made so, and its structure may differ.", "known_errors": "An initial-state shift can have the wrong sign beside a defect: in our first 450 or so defects, r²SCAN's hole added 0.4 to 1.0 eV at a hydroxyl, and took 0.3 to 1.0 eV from a metal with trapped electrons, 0.2 ± 0.1 from a hydride's metal and 0.1 ± 0.2 from an O beside a vacancy. Beside a charged defect that was alone, with no free carriers, the shifts would be roughly 0.2 eV higher for each positive charge and lower for each negative one, which can be 100% of them, and that isn't added. The few drawn atoms leave the zero of the shifts with a hole unsure by about 0.04 eV, or 8% of a shift of 0.5 eV. In five defects' cells, a cutoff of 600 eV or four k-points moved r²SCAN's shifts by at most 0.01 eV, or 2% of their mean size. Between gases, such shifts were within about 5% of those of PySCF with all electrons, though each metal had only two or three gases. No larger cell was tried, and no second code has repeated a film.", "lab_check": "Against hydroxyls' measured O 1s shifts in eight crystalline hydroxides and oxyhydroxides, r²SCAN's were 14% (0.16 eV) off on average, mostly too small, which passes our bar of 25%. LAK's and HSE06's were 12% off. In amorphous InGaZnO₄, ZnGa₂O₄ and ZnAl₂O₄, seven separations of O 1s from a metal's line, less the same in that metal's own oxide, were 92% (0.23 eV) off in r²SCAN, which misses that bar, though the sources themselves scatter by 0.1 to 0.3 eV. The shifts of metal–metal bonds in GaSe and InSe had the right sign and were 33% too small, but are too few for a test. No shift at a vacancy or a hydride was checked.", "series": "XPS shifts: single H atoms in oxygen vacancies in amorphous In–Ga oxide (In:Ga = 1:1)", "cell": {"name": "cell 2, site 170", "atoms_with_no_defect": "In36 Ga36 O108", "side_Å": 13.21, "film's_density_g/cm³": 6.02}, "charge": "−1", "hydrogen_is": "H on metal", "metals_about_the_vacant_site_in_the_perfect_film": "In2Ga", "atoms_within_4_Å_of_the_defect_or_described_below,_by_their_numbers_in_this_cell,_xyz_in_Å": "the vacant site: -0.30 0.33 0.00; H 179: 0.00 0.00 0.00; Ga 70: -0.48 -0.48 1.43; In 11: 1.86 0.81 -0.55; O 89: -0.93 1.94 -1.42; In 30: -2.18 1.76 0.29; O 149: -1.73 0.66 2.05; O 116: 2.44 -1.08 0.33; O 146: -1.34 -2.10 1.20; O 134: -3.04 -0.11 -0.24; O 107: 0.93 -0.42 2.64; Ga 45: 0.44 -1.45 -2.43; O 106: 1.85 -0.30 -2.37; O 140: -0.90 3.25 0.82; O 81: 0.23 -2.83 -1.26; In 5: 0.52 3.29 -0.72; O 78: -1.17 -0.65 -2.91; Ga 66: -1.40 1.15 -2.99; Ga 40: 2.29 -1.62 2.10; Ga 36: -3.12 -1.66 0.72", "about_this_form": ["A wider search in r²SCAN has since found a lower form at this site and charge.", "Its H is bonded as at charge +1, and metals nearby trap the two further electrons. Except in Ga-rich films with no In, such forms nearly always lie over their site's form at +1 in HSE06, even with the Fermi level at the conduction edge."], "atoms": [{"line": "O 1s of atom 89", "is": "the most changed O within 4 Å", "neighbours_(and_how_many_O_each_metal_has)": "Ga at 1.82 Å (4 O), In at 2.10 Å (3 O), In at 2.13 Å (5 O)", "from_the_defect_Å": 2.24, "in_the_perfect_film": "Ga at 1.86 Å (4 O), In at 2.11 Å (5 O), In at 2.17 Å (5 O)", "moved_from_there_Å": 1.64, "initial-state_shift_in_r²SCAN_eV": -0.54, "of_which_the_change_from_the_perfect_film_eV": -0.36, "shift_with_the_hole_eV": {"r²SCAN": -0.61, "LAK": -0.64, "HSE06": -0.63}}, {"line": "Ga 2p of atom 70", "is": "the nearest metal to an H on metal", "neighbours": "O at 1.81, 1.85 and 1.86 Å; H at 1.58 Å; nearest metal Ga at 2.98 Å", "from_the_defect_Å": 1.58, "in_the_perfect_film": "O at 1.81, 1.85, 1.85 and 1.86 Å; nearest metal Ga at 2.85 Å", "moved_from_there_Å": 0.2, "initial-state_shift_in_r²SCAN_eV": 0.25, "of_which_the_change_from_the_perfect_film_eV": 0.22, "shift_with_the_hole_eV": {"r²SCAN": 0.04, "LAK": 0.02, "HSE06": 0.02}}, {"line": "In 3d of atom 11", "is": "a metal with a share of the trapped electrons", "neighbours": "O at 2.12, 2.14 and 2.16 Å; H at 2.11 Å; nearest metal In at 2.83 Å", "from_the_defect_Å": 2.11, "in_the_perfect_film": "O at 2.05, 2.06, 2.13, 2.17 and 2.20 Å; nearest metal Ga at 3.07 Å", "moved_from_there_Å": 0.27, "s_electrons_gained_in_r²SCAN": 0.14, "initial-state_shift_in_r²SCAN_eV": 0.46, "of_which_the_change_from_the_perfect_film_eV": 0.61, "shift_with_the_hole_eV": {"r²SCAN": -0.15, "LAK": -0.15, "HSE06": -0.17}}, {"line": "In 3d of atom 5", "is": "a metal with a share of the trapped electrons", "neighbours": "O at 2.08, 2.10 and 2.10 Å; nearest metal In at 2.83 Å", "from_the_defect_Å": 3.16, "in_the_perfect_film": "O at 2.08, 2.11, 2.12, 2.22 and 2.26 Å; nearest metal Ga at 2.97 Å", "moved_from_there_Å": 1.16, "s_electrons_gained_in_r²SCAN": 0.12, "initial-state_shift_in_r²SCAN_eV": 0.22, "of_which_the_change_from_the_perfect_film_eV": 0.13, "shift_with_the_hole_eV": {"r²SCAN": -0.31, "LAK": -0.35, "HSE06": -0.32}}], "other_atoms_within_4_Å": {"columns": "the atom (and its neighbours), its distance from the defect in Å, its initial-state shift in r²SCAN, and the change in that from the perfect film, in eV", "rows": ["In 30 (5 O, was 6 O) 2.38 -0.01 0.04", "O 149 (In2Ga, was In2Ga2) 2.52 -0.39 -0.21", "O 116 (In2Ga) 2.68 -0.15 0.15", "O 146 (InGa2, was In2Ga2) 2.76 0.58 0.03", "O 134 (In2Ga) 2.78 -0.13 0.16", "O 107 (Ga3) 2.83 0.77 -0.08", "Ga 45 (4 O) 2.86 -0.02 0.09", "O 106 (In2Ga) 3.02 0.05 0.05", "O 140 (In2Ga) 3.09 -0.59 -0.35", "O 81 (In2Ga) 3.11 0.01 0.04", "O 78 (InGa2) 3.19 0.07 0.01", "Ga 66 (4 O) 3.29 -0.56 -0.28", "Ga 40 (4 O) 3.51 0.02 0.06", "Ga 36 (4 O, was 5 O) 3.52 0.49 0.04"]}, "initial-state_shifts_in_r²SCAN_of_the_cell's_107_O": {"mean_change_from_the_perfect_film_of_the_10_within_4_Å_eV": -0.06, "greatest_eV": {"here": 1.13, "at_the_same_sites_in_the_perfect_film": 1.05}, "number_over_+0.8_eV": {"here": 2, "at_the_same_sites_in_the_perfect_film": 2}}, "rough_addition_to_the_shifts_beside_the_defect_if_it_were_alone,_with_no_background_or_free_carriers,_as_a_point_charge_in_the_film's_calculated_static_permittivity_eV": -0.2, "mean_seconds_for_one_hole_on_16_vCPUs,_with_the_last_two_starting_from_r²SCAN's_orbitals": {"the start in PBEsol": 234, "r²SCAN": 364, "LAK": 481, "HSE06": 2257}, "run_times": ["r²SCAN ground state, with core levels and field gradients, in VASP, 2 runs (180 atoms): 407 to 1,005 s each on 16 vCPUs (AMD EPYC).", "single points with a core hole in r²SCAN, then LAK, then HSE06, in VASP, 4 runs (180 atoms): 2,257 to 4,071 s each on 16 vCPUs (AMD EPYC, Intel Xeon).", "LAK ground state, with core levels and field gradients, in VASP (180 atoms): 1,124 s on 16 vCPUs (AMD EPYC).", "HSE06 ground state, with core levels and field gradients, in VASP (180 atoms): 3,700 s on 16 vCPUs (AMD EPYC)."]}